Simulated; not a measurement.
{"formula": "Zr5Mo", "space_group": "C2/m", "property": "surface energy and work function", "of": {"face": "(2 0 -1)", "termination": "half a plane of Zr, with Zr at 0.34 Å and Zr at 2.43 Å beneath it as cut"}, "method": {"name": "r²SCAN on a slab", "program": "dft", "known_error": "In our r²SCAN tests, work functions were 0.2 eV too low on average and up to 0.7 (37 faces of 16 crystals), and five elements' mean surface energies within 21% of measurement; compounds' are untested."}, "notes": ["The surface stress is rough: in our test on one face of a metal, it went from 0.8 to 1.9 N/m with the mesh and the thickness.", "The cut leaves half of one plane on each side, and a face that ends in a whole plane can have very different values.", "The cut breaks 42.7 Zr–Zr (3.06 to 3.49 Å) bonds per nm², for the two new faces together.", "The slab is bare and stoichiometric. A learned potential (PET-OMat) chose its cut and starting positions, from which r²SCAN relaxed it. A reconstruction may have been missed, and no other thickness was tried."], "values": {"surface_energy_J_per_m2": 1.76, "work_function_eV": 3.17, "tensile_surface_stress_averaged_over_directions_N_per_m": 1.3, "outer_atoms_move_out_from_slab_middle_A": {"Zr": -0.32}}, "structure": {"cell": {"a": 11.1, "b": 3.413, "c": 7.367, "beta": 110.17}, "sites": [["Zr", "2a", 0, 0, 0], ["Zr", "4i", 0.3347, 0, 0.1917], ["Zr", "4i", 0.3548, 0, 0.6424], ["Mo", "2c", 0, 0, 0.5]], "relaxed_in": "r²SCAN", "starting_structure": "a calculated one from the Alexandria database", "slab": {"atoms": 36, "thickness_A": 15.3, "surface_cell": {"a": 3.41, "b": 15.08, "gamma": 90.0}}}, "ground_state": {"method": "r²SCAN", "program": "dft", "energy_above_hull_meV_per_atom": 59, "magnetic_order": "none"}, "notes_on_the_results": {"notes": ["Another cut of this face gives 1.81 J/m², as the mean of its two sides."]}, "run_times": {"this_property": ["The learned potential PET-OMat, first guess at the structure, which DFT may not use (6 atoms): 10 s on 4 vCPUs (AMD EPYC).", "The learned potential PET-OMat, screening and relaxations of candidate slabs, 3 runs (at most 112 atoms): from 31 s (1 face) to 3.3 min (14 faces) on 16 vCPUs (AMD EPYC), summing to 4.6 min.", "r²SCAN relaxation in a fixed cell, 2 runs (cell with vacuum): 28 s (18 atoms, 55 k-points, 5 steps) and 42 s (24 atoms, 44 k-points, 6 steps) on 16 vCPUs.", "r²SCAN single point, 2 runs (cell with vacuum): 47 s (18 atoms, 128 k-points) and 59 s (24 atoms, 80 k-points) on 16 vCPUs (Intel Xeon).", "r²SCAN single point (6 atoms, 1,664 k-points): 1.9 min on 4 vCPUs (AMD EPYC 7R13).", "r²SCAN single point (12 atoms, 800 k-points): 3 s on one H100 GPU.", "r²SCAN relaxation in a fixed cell, 3 runs (cell with vacuum): from 33 s (12 atoms, 121 k-points, 6 steps) to 72 s (18 atoms, 55 k-points, 6 steps) on 16 vCPUs, summing to 2.8 min.", "r²SCAN single point, 6 runs: from 16 s (6 atoms, 1,456 k-points) to 63 s (12 atoms, 832 k-points) on 16 vCPUs, summing to 3.6 min.", "Together these used 3.8 vCPU-hours and 3 s of an H100.", "These runs were for 5 cuts of its faces together."]}}